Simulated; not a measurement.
{"formula": "Hf4C2BiAs", "space_group": "P-6m2", "property": "relaxed structure and formation energy", "method": {"name": "r²SCAN", "program": "dft", "known_error": "On compounds other than oxides and halides in our tests, it missed measured formation enthalpies by 0.06 eV per atom and volumes by 1.6% on average. Its competing phases and elements may have used any of our builds. Put on one zero, their energies agreed within 0.13 meV per atom in nine of ten, but about one magnetic run in fifty ended in another state."}, "notes": ["A learned potential took the relaxation's first steps, and DFT finished it. No distortion of lower symmetry was looked for, except any that an order of spins or orbitals brings, so the crystal may be unstable against one.", "The values with spin–orbit coupling rest on a further run, with no atom moved. All the others leave it out.", "The hull is built from a list of measured and predicted phases of these elements, in the same method. Most of those were relaxed by a learned potential and then loosely by DFT, which in a few left the potential's cell as it was.", "In our tests the cohesive energies of 22 transition metals missed by 0.4 eV per atom on average, and a compound carries its elements' errors in proportion.", "Without spin–orbit coupling, which lowers free atoms of Tl, Pb, Bi and Po, the cohesive energy is too high.", "The states at the Fermi level are averaged over about 0.1 eV.", "A label such as Hf1 counts that element's sites, in the structure's order.", "Our list of phases has no other structure of this formula, so none was compared."], "structure": {"cell": {"a": 3.427, "c": 13.355}, "sites": [["Hf", "2g", 0, 0, 0.3603], ["Hf", "2h", "1/3", "2/3", 0.1806], ["C", "2i", "2/3", "1/3", 0.2677], ["Bi", "1a", 0, 0, 0], ["As", "1d", "1/3", "2/3", 0.5]], "relaxed_in": "r²SCAN", "before_relaxation": {"source": "a calculated one from the Open Quantum Materials Database", "space_group": "P-6m2", "cell": {"a": 3.421, "c": 13.511}, "sites": [["Hf", "2g", 0, 0, 0.3589], ["Hf", "2h", "1/3", "2/3", 0.1808], ["C", "2i", "2/3", "1/3", 0.2674], ["Bi", "1a", 0, 0, 0], ["As", "1d", "1/3", "2/3", 0.5]]}}, "values": {"formation_energy_eV_per_atom": -0.886, "energy_above_hull_meV_per_atom": 50, "cohesive_energy_eV_per_atom": 6.61, "band_gap_eV": 0.0, "states_at_fermi_level_per_eV_per_atom": 0.39, "unenhanced_sommerfeld_coefficient_mJ_per_K2_per_mol_of_atoms": 0.93, "density_g_per_cm3": 12.49, "volume_Å3_per_atom": 16.98, "magnetic_order": "none", "formation_energy_with_spin_orbit_eV_per_atom": -0.878, "band_gap_with_spin_orbit_eV": 0.0, "states_at_fermi_level_with_spin_orbit_per_eV_per_atom": 0.41, "dimensions_of_bonding": 3, "is_polar": false, "nearest_neighbours_Å": {"Hf–C": 2.29, "Hf–As": 2.72, "Hf–Bi": 3.12}, "neighbours": {"Hf1": "3 C at 2.33 Å, 3 As at 2.72 Å and 10 Hf (3 at 3.11, 6 at 3.43 and 1 at 3.73 Å) [HfC₃As₃ octahedron, angles 78 to 95°]", "Hf2": "3 C at 2.29 Å, 9 Hf (3 at 3.11 and 6 at 3.43 Å) and 3 Bi at 3.12 Å", "C": "6 Hf (3 at 2.29 and 3 at 2.33 Å)", "Bi": "6 Hf at 3.12 Å and 6 Bi at 3.43 Å [anticuboctahedron]", "As": "6 Hf at 2.72 Å"}, "lowest_mixture_of_other_formulas": [{"formula": "Hf6C4As", "space_group": "Cmcm", "share_of_atoms": 0.458, "formation_energy_eV_per_atom": -1.072, "structure_is_by_analogy": true}, {"formula": "Hf2CBi2", "space_group": "R-3m", "share_of_atoms": 0.312, "formation_energy_eV_per_atom": -0.621, "structure_is_from": "Alexandria"}, {"formula": "HfAs", "space_group": "P6_3/mmc", "share_of_atoms": 0.125, "formation_energy_eV_per_atom": -1.151, "structure_is_from": "the Materials Project"}, {"formula": "Hf3CAs", "space_group": "Cmcm", "share_of_atoms": 0.104, "formation_energy_eV_per_atom": -1.028, "structure_is_from": "Alexandria"}], "energy_above_that_mixture_meV_per_atom": 50}, "notes_on_the_results": {"notes": ["Through its 3 C and 3 As, Hf1 shares a face with 1 Hf, edges with 9 Hf, and corners with 9 Hf (Hf–C/As–Hf 137 to 178°). Through its 3 C, Hf2 shares edges with 3 Hf, and corners with 9 Hf (Hf–C–Hf 97 to 178°). That count leaves out Bi.", "The formation energy is relative to hcp Hf, graphite, rhombohedral Bi and black As (not its usual form).", "No lower state came from starting with parallel spins."]}, "run_times": {"relaxation_and_ground_state": ["The learned potential PET-MAD, first guess at the structure, which DFT may not use (8 atoms): 11 s on 4 vCPUs (AMD EPYC).", "r²SCAN single point, 5 runs (8 atoms): from 11 s (300 k-points, light settings) to 27 s (900 k-points) on 4 vCPUs (AMD EPYC), summing to 88 s.", "r²SCAN relaxation (8 atoms, 363 k-points, 5 steps): 24 s on 4 vCPUs (AMD EPYC).", "r²SCAN relaxation (8 atoms, 900 k-points, 5 steps): 20 s on 16 vCPUs (AMD EPYC).", "r²SCAN single point with band energies (8 atoms, 432 k-points, bands at 144 k-points): 34 s on 4 vCPUs (AMD EPYC).", "r²SCAN single point with density of states (8 atoms, 243 k-points, 1,944-point k-mesh for the density of states): 32 s on 4 vCPUs (AMD EPYC).", "r²SCAN+SOC single point with density of states (8 atoms, 243 k-points, 1,944-point k-mesh for the density of states): 30 s on 16 vCPUs (AMD EPYC).", "Together these used 26 vCPU-minutes."]}}